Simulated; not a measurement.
{"material": "amorphous Si₂N₂O", "defect": "F in place of N", "method": "These results are calculated by density functional theory, in the hybrid HSE06 unless a key names another functional. The film is modelled by 6 periodic cells, with no surface, which were chosen from 32 for a low energy, a wide gap and few dangling bonds. First the learned potential PET-MAD-S 1.6 quenched 1 from the melt at about 60 K/ps, with springs to keep hot anions from pairing; learned NEP potentials quenched 5 from the melt at about 4 K/ps and a chosen density, with springs against gas molecules, and the learned PET-MAD-S 1.6 annealed those. r²SCAN then aged each by keeping whichever of over 100 local disturbances lowered it, and r²SCAN+rVV10 relaxed it to zero stress. Plain r²SCAN then relaxed its atoms once more. Each site is a random N atom of a cell. The film only relaxes about the defect, and isn't melted or annealed with it, so an impurity that was there during growth may be bonded otherwise. Our plane-wave PAW DFT code relaxed each charge at fixed volume and spin, first in r²SCAN (500 eV) from distorted starts and from the neighbouring charges' structures, and then in HSE06 (450 eV) from the best of those, at the k-point (¼, ¼, ¼), with Γ too for the band edges. Spin–orbit coupling and zero-point motion are left out. Charged cells have Kumagai and Oba's correction, and vertical levels that of Gake et al., both in our own code, with the film's dielectric constants from perturbation theory in r²SCAN, at Γ in one to three of its cells. A carrier that is trapped away from the defect gets a point charge of its own, even in a neutral cell. Where such a neutral has one pair and no spin, the defect's point charge is shifted by the dipole of the ions' moves. With a distant carrier the correction is rough, and can be off by more than the error stated below.", "known_error": "In our tests, mostly on vacancies, H and main-group guests in oxides and nitrides, a site's thermodynamic level in HSE06 moved by 0.05 eV in VASP at the same structures (root mean square), by 0.2 in a cell four times as large, and by 0.2 with 60% more starts, which moved a mean of six sites by 0.1. Most hardly moved, and a few by 1 eV or more. Those starts moved HSE06's vertical levels by 0.4 eV, and formation energies in both HSE06 and r²SCAN by 0.2, apart from two sites in Si₃N₄. Where we compared them, HSE06's gaps of such cells lay from about 1.5 eV under measured ones (SiO₂ and AlN) to about 1 over (Nb₂O₅), so whether a level near an edge is in a real film's gap isn't settled.", "check_against_measurements": "We found no measured level of an identified defect in an amorphous nitride. In HSE06, eleven vertical levels in amorphous oxides were 0.9 eV from measured absorption, photoemission and detrapping energies (root mean square), which misses our bar of 0.6, though an absorption also has the attraction that these leave out. The error in a change was 1.2 eV, against 2.1 for predicting none. HSE06's thermodynamic levels in two silicate glasses failed against redox potentials in melts: under 80% of pairs were in order, and changes were worse than predicting none. A melt compensates each charge and these cells don't, and the errors follow the defect's charge, by about 1 eV for each unit.", "warnings": ["Some of these results are doubtful; see the notes after them."], "definitions": "A level is the Fermi level at which two relaxed charges are equal in energy, whatever barrier lies between them. A vertical level keeps the atoms of its first charge, and has no attraction between electron and hole. Each method's edges are its own highest filled and lowest empty levels of the same cell with nothing added. They can be tail states, and they and the film's own traps can lie on the miscoordinated atoms that a fast quench leaves. U is the level at which a charge gains an electron less that at which it loses one. It is given only at sites where every carrier is on or beside the defect, so its mean needn't be the difference of the mean levels. A carrier counts as spread if under about half of it lies in a sphere of 15 atoms' volume. So small a cell can't hold a shallow, hydrogen-like state. A state with no unpaired electron is spin-restricted. Each method has its own state of each charge, which is the lowest that it found before any correction, except that one with a spread carrier has to be 0.7 eV lower to count, and one with a carrier trapped elsewhere 0.5 eV. Charges that weren't tried can be lower, as the film itself can trap further carriers. A bond is any contact within 0.45 Å of the covalent radii's sum that no third atom bridges at over 80°. But two cations, or two anions, that have two N or O neighbours in common count as bonded only if they share a filled orbital near the gap. Formation energies have the Fermi level at the method's own valence edge, and exchange atoms with F₂ molecules and N₂ molecules. They leave out what the glass itself gained, where undoing the defect shows a gain. An atom's spin or share is that in its Voronoi cell. Where a state lists contacts between the film's cations, two that have an N or O neighbour in common appear only if they share a filled orbital near the gap. A real bond can be missing from that list.", "charges_tried": ["+2", "+1", "0", "−1"], "site": "5 of 6", "place_angstrom": [6.66, 5.74, 5.85], "bonds_of_the_N_that_was_there_in_r2scan": "Si at 1.75, Si at 1.75, Si at 1.81 Å", "the_host_cells_atoms_by_number_of_bonds_in_r2scan": {"N": {"2": 1, "3": 41, "4": 2}, "O": {"2": 22}, "Si": {"4": 43, "5": 1}}, "structure_before_relaxing_made_from_the_r2scan_host": {"lattice_angstrom": [[11.337, 0.254, -0.166], [0.25, 10.984, -0.148], [-0.163, -0.148, 10.613]], "positions_angstrom": {"N1": [8.77, 9.13, 2.86], "N2": [8.17, 6.69, 4.06], "N3": [2.21, 6.44, 2.21], "N4": [10.74, 3.15, 1.56], "N5": [10.92, 9.67, 0.27], "N6": [0.51, 2.91, 10.1], "N7": [9.17, 7.46, 9.51], "N8": [11.46, 5.09, 3.51], "N9": [9.17, 4.62, 10.14], "N10": [5.64, 9.97, 2.73], "N11": [2.77, 4.83, 10.33], "N12": [8.68, 7.69, 6.68], "N13": [3.48, 1.18, 2.65], "N14": [6.34, 8.63, 5.38], "N15": [10.79, 10.63, 2.88], "N16": [7.32, 0.22, 6.13], "N17": [9.13, 4.55, 5.44], "N18": [8.39, 0.29, 0.86], "N19": [7.36, 4.24, 8.06], "N20": [2.13, 9.41, 2.17], "N21": [6.39, 2.25, 1.66], "N22": [6.63, 4.73, 0.22], "N23": [3.69, 10.61, 0.24], "N24": [2.83, 3.4, 8.26], "N25": [4.66, 9.15, 8.93], "N26": [-0.02, 8.02, 7.86], "N27": [7.24, 9.33, 8.19], "N28": [7.6, 2.59, 5.81], "N29": [10.2, 1.32, 5.37], "N30": [10.31, 1.21, 9.96], "N31": [4.44, 4.2, 2.03], "N32": [9.78, 2.94, 7.61], "N33": [3.45, 2.3, 0.21], "N34": [5.73, 0.41, 10.11], "N35": [-0.3, 5.66, 1.09], "N36": [4.19, 8.08, 0.94], "N37": [4.15, 10.43, 4.59], "N38": [1.0, 0.55, 1.45], "N39": [5.65, 1.64, 4.31], "N40": [7.08, 4.03, 3.27], "N41": [8.21, 1.09, 3.54], "N42": [3.41, 0.74, 8.56], "N43": [2.04, 3.66, 2.07], "O44": [8.64, 6.83, 1.38], "O45": [0.62, 1.98, 3.82], "O46": [2.84, 9.79, 6.75], "O47": [6.75, 6.8, 8.35], "O48": [4.02, 7.91, 3.65], "O49": [6.67, 9.06, 0.22], "O50": [5.06, 2.29, 6.97], "O51": [0.52, 1.46, 7.72], "O52": [2.27, 8.54, 9.3], "O53": [2.73, 1.44, 6.12], "O54": [5.36, 10.58, 6.89], "O55": [0.43, 7.13, 10.02], "O56": [11.25, 7.84, 2.88], "O57": [0.29, 3.57, 5.98], "O58": [11.05, 6.5, 5.73], "O59": [10.46, 8.98, 5.14], "O60": [1.41, 10.69, 4.75], "O61": [4.72, 5.31, 7.98], "O62": [9.66, 9.9, 8.8], "O63": [2.25, 6.2, 8.05], "O64": [7.69, 2.3, 9.94], "O65": [6.42, 7.59, 2.35], "Si66": [3.5, 2.73, 1.89], "Si67": [10.39, 7.86, 6.36], "Si68": [8.01, 7.57, 2.63], "Si69": [0.58, 3.35, 2.93], "Si70": [7.11, 1.43, 0.35], "Si71": [10.76, 5.04, 5.11], "Si72": [2.3, 3.22, 9.9], "Si73": [8.93, 10.81, 2.35], "Si74": [6.29, 5.47, 7.53], "Si75": [9.74, 10.73, 10.17], "Si76": [7.59, 3.95, 9.79], "Si77": [2.58, -0.01, 1.77], "Si78": [4.69, 0.44, 3.59], "Si79": [3.08, 7.94, 2.29], "Si80": [6.16, 4.05, 1.64], "Si81": [10.33, 8.99, 3.55], "Si82": [6.17, 1.63, 5.98], "Si83": [8.44, 3.68, 6.85], "Si84": [0.15, 1.75, 0.7], "Si85": [1.32, 7.36, 8.69], "Si86": [10.75, 4.36, 0.34], "Si87": [8.49, 1.17, 5.27], "Si88": [0.49, 6.15, 2.53], "Si89": [9.52, 6.41, 0.11], "Si90": [6.78, 9.85, 6.6], "Si91": [10.94, 2.48, 6.42], "Si92": [6.19, 9.74, 9.46], "Si93": [2.82, 10.85, 5.51], "Si94": [10.83, 2.22, 8.73], "Si95": [7.42, 7.27, 5.51], "Si96": [6.92, 2.29, 3.3], "Si97": [4.01, 0.77, 10.15], "Si98": [7.69, 5.04, 4.53], "Si99": [-0.05, 0.58, 4.32], "Si100": [3.54, 8.89, 10.19], "Si101": [3.5, 2.04, 7.45], "Si102": [8.02, 7.8, 8.29], "Si103": [5.09, 9.05, 4.19], "Si104": [0.59, 9.96, 1.65], "Si105": [10.56, 8.5, 9.36], "Si106": [3.0, 5.06, 1.48], "Si107": [4.04, 10.19, 7.76], "Si108": [3.27, 5.05, 8.63], "Si109": [5.71, 8.76, 1.49], "F110": [6.66, 5.74, 5.85]}}, "gap_in_hse06_ev": 4.71, "gap_in_r2scan_ev": 3.81, "levels": [{"charges": "+2/+1", "above_valence_edge_in_hse06_ev": 2.28, "below_conduction_edge_in_hse06_ev": 2.43, "above_valence_edge_in_r2scan_ev": 1.64, "notes_on_hse06": ["Here the spin changes on the atoms beside the F, and hardly on the F itself."]}, {"charges": "+1/0", "above_valence_edge_in_hse06_ev": 1.74, "below_conduction_edge_in_hse06_ev": 2.97, "above_valence_edge_in_r2scan_ev": 1.12, "notes_on_hse06": ["Here a carrier lies mainly on the film's atoms beyond the defect's first neighbours at charge 0, in a trap that the film has anyway or that the defect made."]}, {"charges": "0/−1", "above_valence_edge_in_hse06_ev": 4.26, "below_conduction_edge_in_hse06_ev": 0.45, "above_valence_edge_in_r2scan_ev": 3.46, "notes_on_hse06": ["Here a carrier lies mainly on the film's atoms beyond the defect's first neighbours at charge 0 and −1, in a trap that the film has anyway or that the defect made."]}, {"charges": "+2/0", "above_valence_edge_in_hse06_ev": 2.01, "below_conduction_edge_in_hse06_ev": 2.7, "above_valence_edge_in_r2scan_ev": 1.38, "notes_on_hse06": ["Here a carrier lies mainly on the film's atoms beyond the defect's first neighbours at charge 0, in a trap that the film has anyway or that the defect made."]}], "vertical_levels": [{"from_charge": "+1", "to_charge": "+2", "above_valence_edge_in_hse06_ev": 0.61, "below_conduction_edge_in_hse06_ev": 4.1}, {"from_charge": "+1", "to_charge": "0", "above_valence_edge_in_hse06_ev": 4.42, "below_conduction_edge_in_hse06_ev": 0.29}], "states_in_hse06": [{"charge": "+2", "unpaired_electrons": 0, "lowest_of_the_charges_tried_at_fermi_levels": "below 2.01 eV", "formation_energy_in_hse06_ev": -4.84, "formation_energy_in_r2scan_ev": -3.61, "correction_included_in_hse06_ev": 1.04, "bonds_of_the_added_F": "Si at 1.73, Si at 1.98 Å", "unpaired_electrons_tried_in_either_method": [0], "starts": {"HSE06": 1, "r²SCAN": 9}, "largest_force_ev_per_angstrom": 0.007, "relaxed_positions_of_atoms_that_moved_over_0.15_angstrom": {"N11": [2.62, 4.8, 10.37], "N12": [8.64, 7.54, 6.72], "N22": [6.64, 4.68, -0.09], "N40": [7.15, 4.1, 3.1], "O47": [6.75, 6.79, 8.72], "O61": [4.67, 5.38, 8.46], "Si74": [6.19, 5.3, 8.93], "Si76": [7.85, 3.78, 9.72], "Si80": [6.14, 4.07, 1.47], "Si95": [7.52, 7.36, 5.43], "Si98": [7.93, 5.06, 4.24], "Si108": [3.12, 5.05, 8.72], "F110": [6.71, 5.84, 5.59]}}, {"charge": "+1", "unpaired_electrons": 1, "carriers": "on or beside the defect", "formation_energy_in_hse06_ev": -2.56, "formation_energy_in_r2scan_ev": -1.97, "correction_included_in_hse06_ev": 0.24, "bonds_of_the_added_F": "Si at 1.60 Å", "atoms_with_most_spin": [{"atom": "Si98", "spin": 0.57, "from_the_added_atom_angstrom": 2.7, "bonds": "N at 1.75, N at 1.78, N at 1.78 Å"}], "other_minima": [{"uncorrected_energy_over_this_in_hse06_ev": -0.36, "unpaired_electrons": 1, "carriers": "some trapped elsewhere in the film"}], "unpaired_electrons_tried_in_either_method": [1], "starts": {"HSE06": 2, "r²SCAN": 18}, "largest_force_ev_per_angstrom": 0.028, "relaxed_positions_of_atoms_that_moved_over_0.15_angstrom": {"N12": [8.65, 7.55, 6.76], "N14": [6.42, 8.74, 5.3], "N22": [6.65, 4.64, -0.11], "N31": [4.5, 4.22, 1.88], "N40": [7.26, 4.01, 2.94], "O47": [6.79, 6.79, 8.87], "O61": [4.69, 5.4, 8.48], "O64": [7.8, 2.17, 9.91], "Si74": [6.22, 5.3, 8.93], "Si76": [7.86, 3.76, 9.71], "Si80": [6.18, 4.02, 1.46], "Si98": [7.75, 4.93, 4.34], "Si108": [3.14, 5.06, 8.72], "F110": [6.36, 6.33, 6.22]}}, {"charge": "0", "unpaired_electrons": 0, "carriers": "some trapped elsewhere in the film", "lowest_of_the_charges_tried_at_fermi_levels": "above 2.01 eV and below 4.26 eV", "formation_energy_in_hse06_ev": -0.82, "formation_energy_in_r2scan_ev": -0.85, "correction_included_in_hse06_ev": 0.0, "bonds_of_the_added_F": "Si at 1.60 Å", "shortest_new_or_shortened_unbridged_contacts_between_the_films_cations": ["Si74–Si102 at 2.37 Å"], "trapped_pairs": [{"what": "a pair of electrons", "mainly_on": [{"atom": "N22", "share": 0.15, "from_the_added_atom_angstrom": 5.0, "bonds": "Si at 1.64, Si at 1.65 Å"}, {"atom": "Si74", "share": 0.14, "from_the_added_atom_angstrom": 3.2, "bonds": "O at 1.64, O at 1.65, N at 1.75, Si at 2.37 Å"}, {"atom": "Si102", "share": 0.14, "from_the_added_atom_angstrom": 4.7, "bonds": "N at 1.73, N at 1.75, N at 1.79, Si at 2.37 Å"}, {"atom": "N27", "share": 0.11, "from_the_added_atom_angstrom": 5.5, "bonds": "Si at 1.70, Si at 1.74, Si at 1.75 Å"}]}], "unpaired_electrons_tried_in_either_method": [0, 2], "starts": {"HSE06": 1, "r²SCAN": 27}, "largest_force_ev_per_angstrom": 0.038, "relaxed_positions_of_atoms_that_moved_over_0.15_angstrom": {"N2": [7.89, 6.61, 4.13], "N14": [6.39, 8.73, 5.27], "N19": [7.38, 4.4, 8.05], "N24": [2.96, 3.49, 8.29], "N27": [7.16, 9.18, 8.15], "N40": [7.35, 3.9, 2.95], "O44": [8.65, 6.71, 1.52], "O47": [6.3, 6.45, 6.5], "O61": [4.85, 5.63, 8.48], "Si74": [6.41, 5.85, 8.02], "Si96": [6.97, 2.21, 3.17], "Si98": [7.71, 4.88, 4.29], "Si102": [7.94, 7.62, 8.37], "Si108": [3.34, 5.16, 8.78], "F110": [6.33, 4.64, 5.07]}}, {"charge": "−1", "unpaired_electrons": 1, "carriers": "some trapped elsewhere in the film", "lowest_of_the_charges_tried_at_fermi_levels": "above 4.26 eV", "formation_energy_in_hse06_ev": 3.44, "formation_energy_in_r2scan_ev": 2.61, "correction_included_in_hse06_ev": 0.37, "bonds_of_the_added_F": "Si at 1.60 Å", "shortest_new_or_shortened_unbridged_contacts_between_the_films_cations": ["Si74–Si102 at 2.37 Å"], "atoms_with_most_spin": [{"atom": "Si81", "spin": 0.51, "from_the_added_atom_angstrom": 5.6, "bonds": "O at 1.62, O at 1.64, N at 1.73 Å"}, {"atom": "N2", "spin": 0.1, "from_the_added_atom_angstrom": 2.6, "bonds": "Si at 1.71, Si at 1.72, Si at 1.73 Å"}], "trapped_pairs": [{"what": "a pair of electrons", "mainly_on": [{"atom": "N22", "share": 0.15, "from_the_added_atom_angstrom": 5.0, "bonds": "Si at 1.64, Si at 1.65 Å"}, {"atom": "Si74", "share": 0.13, "from_the_added_atom_angstrom": 3.2, "bonds": "O at 1.64, O at 1.65, N at 1.75, Si at 2.37 Å"}, {"atom": "Si102", "share": 0.12, "from_the_added_atom_angstrom": 4.7, "bonds": "N at 1.74, N at 1.75, N at 1.79, Si at 2.37 Å"}, {"atom": "N27", "share": 0.11, "from_the_added_atom_angstrom": 5.6, "bonds": "Si at 1.70, Si at 1.74, Si at 1.75 Å"}]}], "other_minima": [{"uncorrected_energy_over_this_in_hse06_ev": 0.89, "unpaired_electrons": 1, "carriers": "on or beside the defect"}], "unpaired_electrons_tried_in_either_method": [1], "starts": {"HSE06": 2, "r²SCAN": 20}, "largest_force_ev_per_angstrom": 0.031, "relaxed_positions_of_atoms_that_moved_over_0.15_angstrom": {"N2": [7.7, 6.55, 4.14], "N15": [10.79, 10.77, 2.78], "N21": [6.33, 2.12, 1.58], "N24": [2.96, 3.48, 8.3], "N27": [7.16, 9.16, 8.15], "N40": [7.32, 3.87, 2.98], "O44": [8.61, 6.65, 1.53], "O47": [6.26, 6.43, 6.54], "O56": [11.43, 7.91, 2.84], "O61": [4.85, 5.62, 8.52], "Si74": [6.41, 5.84, 8.06], "Si81": [10.1, 8.37, 3.69], "Si95": [7.28, 7.3, 5.63], "Si96": [6.97, 2.17, 3.18], "Si98": [7.65, 4.84, 4.33], "Si102": [7.94, 7.61, 8.39], "Si108": [3.34, 5.15, 8.79], "F110": [6.29, 4.56, 5.14]}}], "notes_on_the_results": {"warnings": ["In Si₃N₄, in both HSE06 and r²SCAN, a longer search lowered a few sites of defects in place of N by 2 eV or more, as the network rebonded about them, so these formation energies are the least settled."]}}